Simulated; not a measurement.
{"material": "amorphous Nb₀.₉Ga₀.₁O₂.₄ on monolayer WS₂", "family": "amorphous insulators on monolayer channels", "design": {"channel": "WS2", "host": "Nb", "guest": "Ga", "share": 0.1, "nitrogen": 0}, "what": "one cell of amorphous Nb₀.₉Ga₀.₁O₂.₄", "formula": "Ga3Nb27O72", "method": "Quenched from the melt with the learned potential PET-MAD, which also gave the vibrations, and relaxed with its cell in r²SCAN (our DFT code). The gap with vibrations is from one snapshot, so its difference from the gap at rest is noisy. A gap is at Γ. It passes over one filled level for every 20 anions, and up to as many empty ones that are spread over fewer than ten atoms. Our DFT code is version 0.2.0, and VASP is version 6.6.1, in our patched build r10. PET-MAD gives forces in two ways, as the gradient of its energy and by a quicker direct prediction, which needn't agree with it. This cell was quenched with the gradient, and the glasses in the method's own check against measurements with the direct forces. The optical permittivity is from r²SCAN in VASP.", "check_against_measurements": {"summary": "This method failed its check, against 20 barriers for holes by photoemission on MoS₂ and WS₂ of one or more layers. A change of insulator was 1.31 eV off (root mean square), where 0.5 was allowed and predicting no change gives 1.28. The values were 1.0 eV off, and the worst, one each of TiO₂ and ZnO, 2.5 eV. Three changes of channel on silica were 0.95 eV off, against 0.57. Six conduction edges by internal photoemission were from 0.4 eV too low to 1.4 eV too high. These figures are from before hydrogen was tethered to the anions in the melt. The channel's gap, which the barrier for electrons subtracts, is unchecked, as are the density, the permittivity and the bonds.", "properties": {}}, "caveats": ["By our own rule, a cell is partly crystallised if its cations' strongest Bragg peak is over half a perfect crystal's. Glassy ones have 0.15 to 0.4 of it, and some lie between.", "The hybrid's gaps of these glasses can miss those of real films by about 2 eV either way. Silica's is 9.9 eV against a measured 8.9 (Afanas'ev and Stesmans, 2000)."], "quench_ps": 13.8, "partly_crystallised": false, "density_g_cm3": 4.011, "optical_permittivity_zz": 4.251, "gap_ev": {"r2scan": 3.598, "hse06": 4.625, "dielectric_dependent_pbe0": 5.255, "dielectric_dependent_pbe0_with_vibrations": 4.961}, "cations": {"Ga": {"anions_around": 4.667, "median_bond_angstrom": 1.878}, "Nb": {"anions_around": 5.222, "median_bond_angstrom": 1.928}}, "largest_force_left_ev_angstrom": 0.038, "structure_from_learned_potential": {"lattice_angstrom": [[11.827, 0.0, 0.0], [0.0, 11.827, 0.0], [0.0, 0.0, 11.827]], "sites_fractional": [["Ga", 0.8633, 0.3128, 0.0833], ["Nb", 0.8214, 0.7835, 0.0705], ["O", 0.2206, 0.2927, 0.2179], ["O", 0.0339, 0.0046, 0.0113], ["Nb", 0.2928, 0.0069, 0.0035], ["O", 0.1419, 0.234, 0.4189], ["O", 0.5448, 0.5139, 0.2104], ["Nb", 0.5607, 0.3448, 0.1892], ["O", 0.6689, 0.7746, 0.0807], ["O", 0.9393, 0.969, 0.5026], ["Ga", 0.7919, 0.036, 0.2063], ["O", 0.969, 0.7896, 0.7555], ["O", 0.9406, 0.6018, 0.3863], ["O", 0.8351, 0.4402, 0.9815], ["Nb", 0.5376, 0.7003, 0.9967], ["Nb", 0.7227, 0.4758, 0.8849], ["O", 0.3045, 0.834, 0.4559], ["O", 0.6522, 0.5899, 0.973], ["O", 0.433, 0.2558, 0.871], ["O", 0.3554, 0.9944, 0.6052], ["Nb", 0.3985, 0.7144, 0.5328], ["O", 0.0231, 0.783, 0.0653], ["O", 0.8818, 0.2277, 0.9366], ["O", 0.9238, 0.0695, 0.8137], ["O", 0.7782, 0.9496, 0.9676], ["O", 0.9465, 0.5943, 0.6517], ["O", 0.0748, 0.0738, 0.2221], ["O", 0.7638, 0.58, 0.773], ["Nb", 0.4992, 0.0316, 0.2173], ["O", 0.3961, 0.3714, 0.5336], ["Nb", 0.1887, 0.1511, 0.2909], ["Nb", 0.9323, 0.5451, 0.2405], ["O", 0.5421, 0.8257, 0.9031], ["Nb", 0.5745, 0.2374, 0.8066], ["Nb", 0.0309, 0.5958, 0.5297], ["O", 0.5159, 0.1857, 0.2143], ["O", 0.1845, 0.5565, 0.5707], ["O", 0.0157, 0.4301, 0.482], ["O", 0.4279, 0.1476, 0.4573], ["Nb", 0.5137, 0.2671, 0.4883], ["Nb", 0.2611, 0.9082, 0.7247], ["O", 0.0628, 0.7518, 0.5114], ["O", 0.4452, 0.7223, 0.129], ["O", 0.8115, 0.0785, 0.3467], ["Nb", 0.4158, 0.5997, 0.231], ["O", 0.2493, 0.4074, 0.9856], ["O", 0.694, 0.3213, 0.121], ["O", 0.7347, 0.3167, 0.8016], ["O", 0.0877, 0.6135, 0.8939], ["O", 0.9807, 0.294, 0.6956], ["Nb", 0.8285, 0.7254, 0.7291], ["O", 0.4835, 0.951, 0.3577], ["Nb", 0.0648, 0.9103, 0.1616], ["Nb", 0.6913, 0.8249, 0.4885], ["O", 0.2135, 0.905, 0.1063], ["O", 0.725, 0.8387, 0.7617], ["Nb", 0.1619, 0.4012, 0.1179], ["O", 0.9274, 0.2009, 0.5007], ["O", 0.67, 0.2116, 0.4754], ["Nb", 0.8976, 0.063, 0.9715], ["O", 0.3342, 0.7793, 0.675], ["O", 0.6141, 0.0855, 0.8429], ["O", 0.1761, 0.8382, 0.8526], ["O", 0.2968, 0.5173, 0.1885], ["O", 0.3187, 0.0059, 0.843], ["O", 0.4557, 0.3617, 0.0729], ["O", 0.8722, 0.406, 0.2232], ["Nb", 0.3475, 0.9882, 0.4483], ["O", 0.0778, 0.5297, 0.1831], ["Nb", 0.0511, 0.2943, 0.5382], ["O", 0.07, 0.8658, 0.3107], ["O", 0.137, 0.9359, 0.6347], ["O", 0.4364, 0.5769, 0.9495], ["O", 0.1859, 0.0253, 0.4298], ["O", 0.8515, 0.1452, 0.1137], ["O", 0.2485, 0.1393, 0.0427], ["O", 0.5703, 0.4066, 0.8735], ["O", 0.3237, 0.0684, 0.279], ["O", 0.405, 0.5787, 0.6025], ["O", 0.7032, 0.9754, 0.5284], ["Nb", 0.8683, 0.2176, 0.7681], ["Nb", 0.0721, 0.9082, 0.4804], ["Ga", 0.6553, 0.9346, 0.8648], ["O", 0.0315, 0.3312, 0.081], ["O", 0.3987, 0.6451, 0.381], ["O", 0.5432, 0.7707, 0.5362], ["O", 0.544, 0.2515, 0.6576], ["O", 0.8493, 0.6519, 0.1575], ["O", 0.6453, 0.9971, 0.1837], ["O", 0.1869, 0.3297, 0.6245], ["Nb", 0.7902, 0.1129, 0.4957], ["Nb", 0.2947, 0.4478, 0.6274], ["O", 0.8633, 0.7328, 0.9269], ["O", 0.3373, 0.4447, 0.7772], ["Nb", 0.0465, 0.7515, 0.8992], ["O", 0.7808, 0.1444, 0.6636], ["Nb", 0.4016, 0.4173, 0.9265], ["O", 0.5428, 0.3499, 0.3558], ["O", 0.4351, 0.9882, 0.0757], ["O", 0.798, 0.7372, 0.5713], ["O", 0.8817, 0.9133, 0.1609], ["O", 0.7169, 0.8048, 0.3464]]}, "structure_after_r2scan": {"lattice_angstrom": [[11.478, -0.107, 0.093], [-0.107, 11.666, -0.262], [0.093, -0.262, 11.972]], "sites_fractional": [["Ga", 0.855, 0.3118, 0.0789], ["Nb", 0.8104, 0.776, 0.0834], ["O", 0.2116, 0.2844, 0.197], ["O", 0.017, 0.9661, 0.0093], ["Nb", 0.2852, 0.9855, 0.9812], ["O", 0.1124, 0.2519, 0.4026], ["O", 0.5359, 0.506, 0.2335], ["Nb", 0.5529, 0.3402, 0.177], ["O", 0.6538, 0.7864, 0.0872], ["O", 0.9049, 0.9259, 0.5092], ["Ga", 0.7954, 0.0475, 0.2203], ["O", 0.9775, 0.8059, 0.7729], ["O", 0.9475, 0.5831, 0.3919], ["O", 0.8386, 0.4444, 0.9837], ["Nb", 0.528, 0.6993, 0.9906], ["Nb", 0.7271, 0.4763, 0.886], ["O", 0.3052, 0.8466, 0.4676], ["O", 0.6499, 0.5917, 0.9797], ["O", 0.4262, 0.2574, 0.8637], ["O", 0.3495, 0.0251, 0.6002], ["Nb", 0.4122, 0.7309, 0.5298], ["O", 0.0103, 0.7657, 0.0858], ["O", 0.8617, 0.2198, 0.9383], ["O", 0.9387, 0.0656, 0.8216], ["O", 0.7619, 0.9588, 0.9677], ["O", 0.9702, 0.6034, 0.6724], ["O", 0.0615, 0.0675, 0.2173], ["O", 0.77, 0.5813, 0.7793], ["Nb", 0.4799, 0.0376, 0.2071], ["O", 0.4301, 0.3765, 0.5158], ["Nb", 0.17, 0.1614, 0.2869], ["Nb", 0.92, 0.5428, 0.2429], ["O", 0.5346, 0.8241, 0.8996], ["Nb", 0.577, 0.2365, 0.7975], ["Nb", 0.0322, 0.5847, 0.5374], ["O", 0.4746, 0.1968, 0.1757], ["O", 0.1868, 0.5354, 0.5529], ["O", 0.9814, 0.4149, 0.5233], ["O", 0.4697, 0.1304, 0.4432], ["Nb", 0.5473, 0.2619, 0.4791], ["Nb", 0.2752, 0.9364, 0.7135], ["O", 0.074, 0.7456, 0.5132], ["O", 0.4339, 0.7065, 0.1254], ["O", 0.8399, 0.0941, 0.3564], ["Nb", 0.4074, 0.5969, 0.2356], ["O", 0.2377, 0.4147, 0.973], ["O", 0.6844, 0.3139, 0.0981], ["O", 0.7411, 0.3176, 0.7992], ["O", 0.1112, 0.6524, 0.9004], ["O", 0.9987, 0.2968, 0.7186], ["Nb", 0.8388, 0.7275, 0.7396], ["O", 0.4503, 0.9366, 0.3261], ["Nb", 0.0605, 0.8988, 0.1735], ["Nb", 0.7294, 0.8295, 0.4975], ["O", 0.2074, 0.895, 0.1075], ["O", 0.7275, 0.8424, 0.7566], ["Nb", 0.1561, 0.4026, 0.1083], ["O", 0.9674, 0.1487, 0.5459], ["O", 0.7106, 0.2346, 0.4956], ["Nb", 0.8924, 0.0555, 0.9751], ["O", 0.3487, 0.8025, 0.6745], ["O", 0.6075, 0.0858, 0.8381], ["O", 0.1875, 0.8816, 0.8685], ["O", 0.282, 0.5084, 0.2018], ["O", 0.3525, 0.0148, 0.8332], ["O", 0.4516, 0.3916, 0.0617], ["O", 0.8605, 0.3997, 0.2227], ["Nb", 0.3398, 0.0007, 0.4388], ["O", 0.0629, 0.5306, 0.1707], ["Nb", 0.056, 0.2872, 0.5588], ["O", 0.0658, 0.8604, 0.3218], ["O", 0.1296, 0.9437, 0.636], ["O", 0.4304, 0.5834, 0.9245], ["O", 0.1736, 0.0291, 0.4327], ["O", 0.8576, 0.1449, 0.1176], ["O", 0.2273, 0.1159, 0.0165], ["O", 0.57, 0.4087, 0.8633], ["O", 0.3168, 0.0907, 0.2897], ["O", 0.4071, 0.5928, 0.5956], ["O", 0.6894, 0.9886, 0.514], ["Nb", 0.8782, 0.209, 0.7753], ["Nb", 0.0627, 0.9009, 0.4914], ["Ga", 0.6456, 0.935, 0.8596], ["O", 0.0243, 0.3266, 0.0706], ["O", 0.3944, 0.6595, 0.381], ["O", 0.565, 0.7786, 0.5294], ["O", 0.5434, 0.2435, 0.6522], ["O", 0.8249, 0.6453, 0.1697], ["O", 0.6385, 0.0307, 0.2062], ["O", 0.2119, 0.3121, 0.6019], ["Nb", 0.8058, 0.1052, 0.5076], ["Nb", 0.3164, 0.4458, 0.6098], ["O", 0.8605, 0.7422, 0.9349], ["O", 0.3431, 0.4407, 0.7572], ["Nb", 0.0508, 0.7841, 0.9175], ["O", 0.7802, 0.133, 0.6762], ["Nb", 0.397, 0.4156, 0.9161], ["O", 0.577, 0.3195, 0.3373], ["O", 0.4277, 0.9753, 0.0706], ["O", 0.8129, 0.7217, 0.5821], ["O", 0.8673, 0.9107, 0.1725], ["O", 0.7449, 0.7934, 0.3583]]}, "run_times": ["r²SCAN and HSE06 on the channel in our DFT code, 2 runs (3 to 12 atoms): 22 to 28 s each on 16 vCPUs (AMD EPYC, Intel Xeon).", "melt and quench of the film with PET-MAD, 16 runs (121 atoms): 772 to 2,103 s each on 4 vCPUs (AMD EPYC, Intel Xeon).", "relaxation of the sheet on the film with PET-MAD and D3, 16 runs (157 atoms): 383 to 589 s each on 4 vCPUs (AMD EPYC, Intel Xeon).", "r²SCAN+rVV10 relaxation of the stack in our DFT code, 16 runs (157 atoms): 59 to 190 s each on 16 vCPUs (AMD EPYC, Intel Xeon).", "melt, quench and vibrations of the glass with PET-MAD, on its energy's gradient, 6 runs (102 atoms): 3,285 to 3,329 s each on 4 vCPUs (AMD EPYC).", "r²SCAN relaxation of the glass in our DFT code, 6 runs (102 atoms): 168 to 467 s each on 16 vCPUs (AMD EPYC, Intel Xeon).", "levels of the glass in our DFT code, once with HSE06 and twice with dielectric-dependent PBE0, 6 runs (102 atoms): 267 to 766 s each on 16 vCPUs (AMD EPYC, Intel Xeon)."]}